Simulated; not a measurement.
{"formula": "NbP2O7", "space_group": "Pca2_1", "property": "orbital make-up of the electronic states", "method": {"name": "r²SCAN, with Löwdin's projections of the states", "program": "our DFT code", "known_error": "In our tests on 61 crystals, our DFT code and VASP agreed within 0.05 eV on a centre and 1 point on a share nine times in ten, but another choice of orbitals often changes a share by 10 to 60% of itself, and typically moves a centre by 0.1 eV, or by 0.3 for an early metal's d and 0.7 for a metal's p."}, "notes": ["Our DFT code projects the states on free atoms' orbitals, made orthogonal by Löwdin's method, and our own script averages over energy, so counts and shares are approximate.", "A shell's centre is the mean energy of the middle 80% of its filled states, over all its element's atoms, and its marks are the means around their 10% and 90% points. Its count includes its share of the bonds, so a formally empty shell has one too.", "Energies are from the valence-band top, and states are counted down to −12 eV. A shell may have gaps between its marks, so its centre is a mean and needn't be a level. Weight in a distant band can pull a mark far out, and the centre too.", "The shares of the highest filled and the lowest empty state are means over any states that are degenerate with them. Those within 0.3 eV can differ, since a flatter band nearby can outweigh that state.", "The rest of the states lies in shells that aren't named, such as most elements' outer s, or in no orbital, as between the atoms. Most metals' empty p shells aren't projected on, so their neighbours' counts and shares take in part of that weight.", "The remaining notes are on the crystal's structure and ground state.", "r²SCAN can choose the wrong magnetic order, or give one to a crystal that really has none."], "caution": "Some of these results are doubtful; see the notes after them.", "structure": {"cell": {"a": 8.377, "b": 8.246, "c": 8.412}, "sites": [["Nb", "4a", 0.0078, 0.2471, 0], ["P", "4a", 0.0993, 0.3609, 0.3898], ["P", "4a", 0.1147, 0.8531, 0.1071], ["O", "4a", 0.0344, 0.7386, 0.9792], ["O", "4a", 0.0419, 0.8242, 0.2675], ["O", "4a", 0.0656, 0.3428, 0.2155], ["O", "4a", 0.0753, 0.5368, 0.4411], ["O", "4a", 0.0801, 0.0265, 0.0518], ["O", "4a", 0.2102, 0.815, 0.5976], ["O", "4a", 0.2392, 0.2988, 0.9359]], "relaxed_in": "r²SCAN", "starting_structure": "a calculated one from the Materials Project"}, "values": {"filled_shells": {"Nb 4d": {"electrons_per_atom": 2.7, "centre_eV": -5.71, "lower_mark_eV": -10.6, "upper_mark_eV": -0.1}, "P 3p": {"electrons_per_atom": 0.9, "centre_eV": -8.51, "lower_mark_eV": -10.5, "upper_mark_eV": -5.4}, "O 2p": {"electrons_per_atom": 4.8, "centre_eV": -6.34, "lower_mark_eV": -9.8, "upper_mark_eV": -4.1}}, "shares_within_0.3_eV_of_the_valence_band_top_percent": {"Nb 4d": 72, "O 2p": 18, "P 3p": 4, "the rest": 5}, "shares_within_0.3_eV_of_the_conduction_band_bottom_percent": {"Nb 4d": 73, "O 2p": 16, "P 3p": 4, "the rest": 6}, "shares_of_the_highest_filled_state_percent": {"Nb 4d": 72, "O 2p": 21, "P 3p": 3, "the rest": 4}, "shares_of_the_lowest_empty_state_percent": {"Nb 4d": 73, "O 2p": 12, "P 3p": 7, "the rest": 8}, "other_spins_edge_below_the_valence_band_top_eV": 3.63, "other_spins_edge_above_the_conduction_band_bottom_eV": 0.48, "top_and_bottom_have_opposite_spins": false}, "ground_state": {"method": "r²SCAN", "program": "our DFT code", "energy_above_hull_meV_per_atom": 31, "magnetic_order": "ferromagnetic", "kind_of_order_is_decided_in_this_method": false}, "notes_on_the_results": {"notes": ["What a shell has below the lowest energy that is counted, as in the 2s bands of N, O and F, is left out, so its count can be short. That limit may run through a band here, so the marks and centres of P 3p may depend on it.", "The remaining notes are on the crystal's structure and ground state.", "The crystal's relaxation began in space group Pa-3 with 40 atoms in the primitive cell, and didn't keep that symmetry.", "Another structure of this formula, one built by analogy with a form of VP₂O₇, in space group P2_1, lies 15 meV per atom below the crystal.", "The magnetic order is undecided, since an order that lay near or below parallel spins in rougher runs has no final run on this structure.", "Without a U, the gap in r²SCAN of a compound with moments on an open d shell can be several times too narrow."]}, "run_times": {"this_property": ["Our DFT code, r²SCAN single point with density of states (80 atoms, 48 k-points, 196-point k-mesh for the density of states, spin-polarised): 26 min on 16 vCPUs (AMD EPYC)."]}}